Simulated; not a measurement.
{"formula": "Zr2Ni2In", "space_group": "P4_2/mnm", "property": "Bader charges", "method": {"name": "r²SCAN, with Bader's analysis of the density", "program": "our DFT code", "known_error": "In our tests on over 100 crystals, our DFT code's and VASP's mean charges of an element differed by 0.01 e in the median, and by about 0.3 e at most, in perchlorates, where our DFT code's match a calculation with all the electrons."}, "notes": ["A Bader charge is not an oxidation state: in a salt it's usually smaller, and in an alloy it also counts how the atoms share the space.", "Our own script averages the atoms' charges, and gives any maximum of the density on a bond between two like atoms of a non-metal or metalloid to those atoms.", "Electrons between the atoms, as in an electride, count as an atom's unless the density has a maximum there."], "values": {"mean_charges_e": {"Zr": 1.49, "Ni": -1.25, "In": -0.48}, "mean_basin_volumes_Å3": {"Zr": 14.4, "Ni": 17.2, "In": 22.3}}, "structure": {"cell": {"a": 7.169, "c": 6.656}, "sites": [["Zr", "4f", 0.1607, 0.1607, 0], ["Zr", "4g", 0.3251, 0.6749, 0], ["Ni", "8j", 0.375, 0.375, 0.2301], ["In", "4d", 0, 0.5, 0.25]], "relaxed_in": "r²SCAN", "starting_structure": "a calculated one from the Materials Project"}, "ground_state": {"method": "r²SCAN", "program": "our DFT code", "energy_above_hull_meV_per_atom": 0, "magnetic_order": "none"}, "run_times": {"this_property": ["Our DFT code, r²SCAN single point with Bader charges (20 atoms, 250 k-points): 27 s on 16 vCPUs (Intel Xeon)."]}}